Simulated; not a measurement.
{"material": "amorphous B₅₁Si₄₉ oxynitride with 33% N", "family": "silicate glasses and oxynitrides", "design": {"base": "B", "second": "Si", "second_percent": 49, "third": null, "third_percent": 0, "fourth": null, "fourth_percent": 0, "nitrogen": 33}, "nominal_atomic_percent": {"B": 20.42, "N": 19.79, "O": 40.18, "Si": 19.62}, "method": "The learned potential PET-MAD-S 1.6 cooled 6 melts of about 100 atoms (starting temperature 3700 to 4400 K) at 100 to 120 K/ps, with its pressure corrected to DFT's, to 45% of their starting temperature, and then to 300 K in a few ps. r²SCAN+rVV10 then relaxed each glass's atoms and volume at 0 K. Springs kept the hot anions from pairing. So fast a quench leaves more disorder than a real glass has, and the composition may really crystallise or unmix. VASP then calculated the cells in r²SCAN+rVV10 at one k-point, without spin. A cell counts as relaxed if no force is over 0.15 eV/Å. A learned potential proposes how the ions follow a strain or a field, and directions in which it slides are pinned. That can leave one cell's modulus a fifth too high. The moduli are Voigt's averages, an upper bound. Neighbours are counted within 1.32 times the cation's usual distance to its three nearest anions, and their means are over the cations. The mean bond length averages each kind of bond's median. The formation energy is from the elements' crystals and molecules, whose runs had their own cutoff and k-meshes, with no correction. The electrons' responses are plain r²SCAN's. The spectrum is of independent electrons on a finer mesh, with the empty bands raised by HSE06's shift. Tauc's line is fitted where α is 30,000 to 200,000 per cm, and no gap is given where it ends well below the cells' lowest transitions. The index is at 633 nm, from ε∞ in a finite field, with that spectrum's dispersion.", "check_against_measurements": {"summary": "Against measurements on dense films and bulk glasses of oxides and oxynitrides, this method's mean error, and its root-mean-square error in a change, were: density 1% low and 5% (45 cases); Young's modulus 18% low and 21% (29 cases); index 1% high and 3% (34 cases); dielectric constant κ 3% low and 37% (76 cases); Tauc gap 13% low and 23% (31 cases, and 1 with no value). Over amorphous materials of all sorts, they were 1% high and 2% for 50 bond lengths, and 1% high and 13% for 53 coordination numbers. No formation energy or thermal conductivity was compared.", "properties": {"density": {"bar": "met", "least_change_taken_as_resolved": "12%"}, "Young's modulus": {"bar": "missed, with an error in a change of 21% (23% among films), against a bar of 11% and 64% for predicting no change", "least_change_taken_as_resolved": "26%"}, "refractive index": {"bar": "missed, with an error in a change of 4.1% among films, against a bar of 3.5% and 19% for predicting no change", "least_change_taken_as_resolved": "7%"}, "dielectric constant κ": {"bar": "missed, with an error in a change of 37% (45% among films), against a bar of 15% and 90% for predicting no change", "least_change_taken_as_resolved": "57%"}, "Tauc gap": {"bar": "missed, with an error in a change of 23%, against a bar of 9% and 39% for predicting no change", "least_change_taken_as_resolved": "26%"}, "mean bond length": {"bar": "missed, with an error in a change of 2.7% among films, against a bar of 2% and 22% for predicting no change", "least_change_taken_as_resolved": "4%"}, "mean coordination number": {"bar": "missed, with an error in a change of 13% (15% among films), against a bar of 10% and 69% for predicting no change", "least_change_taken_as_resolved": "17%"}}}, "caution": "Some of these results are doubtful; see the notes after them.", "density_g_per_cm3": {"mean": 2.215, "standard_error": 0.058, "cells": 6}, "youngs_modulus_gpa": {"mean": 75.46, "standard_error": 5.363, "cells": 6}, "refractive_index": {"mean": 1.621, "standard_error": 0.018, "cells": 4}, "static_dielectric_constant": {"mean": 4.567, "standard_error": 0.166, "cells": 4}, "tauc_gap_ev": {"mean": 5.239, "standard_error": 0.121, "cells": 4}, "mean_coordination": {"mean": 3.436, "standard_error": 0.016, "cells": 6}, "mean_bond_length_angstrom": {"mean": 1.553, "standard_error": 0.003, "cells": 6}, "formation_energy_ev_per_atom": {"mean": -2.08, "standard_error": 0.012, "cells": 6}, "reuss_lower_bound_on_youngs_modulus_gpa": 60.429, "neighbours": {"B": {"N": {"number": 1.35, "median_distance_angstrom": 1.451}, "O": {"number": 1.561, "median_distance_angstrom": 1.369}}, "N": {"B": {"number": 1.395, "median_distance_angstrom": 1.451}, "Si": {"number": 1.471, "median_distance_angstrom": 1.73}}, "O": {"B": {"number": 0.793, "median_distance_angstrom": 1.369}, "Si": {"number": 1.219, "median_distance_angstrom": 1.626}}, "Si": {"N": {"number": 1.483, "median_distance_angstrom": 1.73}, "O": {"number": 2.5, "median_distance_angstrom": 1.626}}}, "spectrum": {"note": "Near and below the gap it includes the defect states that so fast a quench leaves.", "photon_energy_ev": [4.2, 4.7, 5.2, 5.7, 6.2, 6.7, 7.2, 7.7, 8.2], "epsilon_2": [0.002, 0.011, 0.046, 0.066, 0.199, 0.508, 0.799, 1.094, 1.342]}, "notes_on_the_results": {"known_limit": "Over the 6 cells of amorphous B₅₁Si₄₉ oxynitride with 33% N, 11 of the 123 B atoms have only two neighbours. The learned potential's fast quench often leaves such atoms, so boron's coordination here, and the properties that depend on it, needn't be a real glass's.", "remarks": ["HSE06's highest filled and lowest empty levels at Γ, which may be a defect's, lie 4.78, 4.06, 4.76, 3.77 eV apart in the cells. It puts the six levels on each side of the gap 0.94 eV further apart, on average, than r²SCAN does.", "Tauc's line is fitted to the cells' mean r²SCAN spectrum of independent electrons, raised by that much, where α is 30,000 to 200,000 cm⁻¹. α first reaches 10,000 cm⁻¹ at 5.25 eV and 100,000 cm⁻¹ at 6.80 eV.", "The cells' own indices are 1.635, 1.656, 1.624, 1.570, and those cells' mean density is 2.235 g/cm³."]}, "run_times": ["melt and quench on the learned potential PET-MAD-S 1.6 (with VASP's single points, to correct its pressure), 6 runs (100 to 102 atoms): 3,668 to 6,887 s each on 4 vCPUs (AMD EPYC, Intel Xeon).", "r²SCAN+rVV10 relaxation in VASP, 6 runs (100 to 102 atoms): 290 to 576 s each on 16 vCPUs (AMD EPYC, Intel Xeon).", "r²SCAN response to a field in VASP, 4 runs (100 atoms): 510 to 1,292 s each on 16 vCPUs (AMD EPYC, Intel Xeon).", "r²SCAN+rVV10 force constants in VASP, 4 runs (100 atoms): 363 to 651 s each on 16 vCPUs (AMD EPYC, Intel Xeon).", "r²SCAN+rVV10 elastic constants in VASP, 6 runs (100 to 102 atoms): 496 to 1,005 s each on 16 vCPUs (AMD EPYC, Intel Xeon).", "HSE06 levels in VASP, 4 runs (100 atoms): 116 to 142 s each on 16 vCPUs (AMD EPYC, Intel Xeon).", "r²SCAN optical spectrum in VASP, 4 runs (100 atoms): 413 to 618 s each on 16 vCPUs (AMD EPYC, Intel Xeon).", "r²SCAN response to a field in VASP (again, by damped steps, as the Born charges had missed their sum rule) (100 atoms): 1,024 s on 16 vCPUs (Intel Xeon)."]}